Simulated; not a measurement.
{"formula": "Y6InAl2", "space_group": "Immm", "property": "magnetic ground state among collinear orders", "method": {"name": "r²SCAN", "program": "dft", "known_error": "On metals with no moment on V to Ni or in an f shell in our tests, it told rightly whether a magnet has a net moment or is an antiferromagnet in 4 of 7, gave moments to 7 of 18 that have no magnetic order, and made weak magnets' moments several times too large. Its competing phases and elements may have used any of our builds. Put on one zero, their energies agreed within 0.13 meV per atom in nine of ten, but about one magnetic run in fifty ended in another state."}, "values": {"magnetic_order": "none", "kind_of_order_is_decided_in_this_method": true, "net_moment_μB_per_formula_unit": 0.0}, "structure": {"cell": {"a": 9.725, "b": 9.85, "c": 10.724}, "sites": [["Y", "8l", 0, 0.295, 0.3205], ["Y", "8m", 0.2003, 0, 0.2422], ["Y", "8n", 0.1825, 0.2747, 0], ["In", "2a", 0, 0, 0], ["In", "2c", 0.5, 0.5, 0], ["Al", "4e", 0.3567, 0, 0], ["Al", "4j", 0.5, 0, 0.3796]], "relaxed_in": "r²SCAN", "starting_structure": "a calculated one from the Alexandria database"}, "ground_state": {"method": "r²SCAN", "program": "dft", "energy_above_hull_meV_per_atom": 11}, "notes_on_the_results": {"notes": ["No lower state came from starting with parallel or opposed spins."]}}